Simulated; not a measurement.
{"formula": "K2SeBr6", "space_group": "P4/mnc", "property": "infrared spectrum", "method": {"name": "r²SCAN+rVV10, from the harmonic vibrations at Γ and the Born charges, with the response to a field in r²SCAN", "program": "dft", "known_error": "In our tests of r²SCAN on 200 measured infrared and Raman lines of 41 crystals, half of the frequencies were within 1.6% and nine in ten within 7%, soft ones worst, but no intensity was compared with a measurement."}, "notes": ["By symmetry, the optical modes are 3A1g + 3B1g + 2B2g + 6Eg, seen in Raman spectra alone; 3A2u + 9Eu, seen in infrared spectra alone; and 3A1u + 4A2g + 2B1u + B2u, seen in neither.", "Only a few kinds of bond are examined in naming a mode's motion, so it may also stretch others.", "The lines are at their harmonic, transverse frequencies, and a negative one is imaginary. Stability away from Γ wasn't calculated. Intensities are areas, averaged over directions and for a mole of the formula as it's written. A relative one has the largest as 100, and is null where symmetry forbids the line. Brackets give the direction of the field that is absorbed. Only the main shares of the kinetic energy are given.", "The remaining notes are on the crystal's structure and ground state.", "The gap of a halide in r²SCAN+rVV10 is typically 25 to 35% too narrow, by our tests."], "caution": "Some of these results are doubtful; see the notes after them.", "values": {"infrared_active_lines": 12, "strongest_line_cm-1": 216, "its_intensity_km_per_mol": 757, "total_intensity_km_per_mol": 1396, "highest_polar_longitudinal_frequency_cm-1": 252, "lines": [{"frequency_cm-1": -15, "symmetry": "Eg", "relative_intensity": null, "raman_active": true, "kinetic_energy": "Br 76%, K 24%", "motion": "turns SeBr₆ groups"}, {"frequency_cm-1": 32, "symmetry": "Eu (⊥ c)", "relative_intensity": 1, "raman_active": false, "kinetic_energy": "Br 62%, K 25%", "motion": "shifts SeBr₆ groups"}, {"frequency_cm-1": 34, "symmetry": "A2g", "relative_intensity": null, "raman_active": false, "kinetic_energy": "Br 92%", "motion": "turns SeBr₆ groups"}, {"frequency_cm-1": 43, "symmetry": "Eg", "relative_intensity": null, "raman_active": true, "kinetic_energy": "Br 70%, K 30%", "motion": "turns SeBr₆ groups"}, {"frequency_cm-1": 46, "symmetry": "Eu (⊥ c)", "relative_intensity": 6, "raman_active": false, "kinetic_energy": "K 51%, Br 46%"}, {"frequency_cm-1": 49, "symmetry": "A1g", "relative_intensity": null, "raman_active": true, "kinetic_energy": "Br 100%", "motion": "turns SeBr₆ groups"}, {"frequency_cm-1": 50, "symmetry": "B1u", "relative_intensity": null, "raman_active": false, "kinetic_energy": "Br 61%, K 39%", "motion": "bends SeBr₆ groups"}, {"frequency_cm-1": 60, "symmetry": "A1u", "relative_intensity": null, "raman_active": false, "kinetic_energy": "Br 82%, Se 18%", "motion": "shifts SeBr₆ groups"}, {"frequency_cm-1": 61, "symmetry": "Eg", "relative_intensity": null, "raman_active": true, "kinetic_energy": "K 51%, Br 49%"}, {"frequency_cm-1": 71, "symmetry": "Eu (⊥ c)", "relative_intensity": 6, "raman_active": false, "kinetic_energy": "Br 74%, K 25%", "motion": "bends SeBr₆ groups"}, {"frequency_cm-1": 73, "symmetry": "Eu (⊥ c)", "relative_intensity": 0, "raman_active": false, "kinetic_energy": "Br 97%", "motion": "bends SeBr₆ groups"}, {"frequency_cm-1": 79, "symmetry": "Eg", "relative_intensity": null, "raman_active": true, "kinetic_energy": "K 61%, Br 39%"}, {"frequency_cm-1": 79, "symmetry": "B2u", "relative_intensity": null, "raman_active": false, "kinetic_energy": "Br 100%", "motion": "bends SeBr₆ groups"}, {"frequency_cm-1": 81, "symmetry": "B1g", "relative_intensity": null, "raman_active": true, "kinetic_energy": "K 68%, Br 32%"}, {"frequency_cm-1": 89, "symmetry": "A2u (∥ c)", "relative_intensity": 12, "raman_active": false, "kinetic_energy": "K 69%, Br 25%"}, {"frequency_cm-1": 90, "symmetry": "Eu (⊥ c)", "relative_intensity": 11, "raman_active": false, "kinetic_energy": "K 70%, Br 28%"}, {"frequency_cm-1": 94, "symmetry": "Eg", "relative_intensity": null, "raman_active": true, "kinetic_energy": "Br 98%", "motion": "bends SeBr₆ groups"}, {"frequency_cm-1": 102, "symmetry": "A1u", "relative_intensity": null, "raman_active": false, "kinetic_energy": "Br 92%", "motion": "bends SeBr₆ groups"}, {"frequency_cm-1": 103, "symmetry": "B2g", "relative_intensity": null, "raman_active": true, "kinetic_energy": "Br 100%", "motion": "bends SeBr₆ groups"}, {"frequency_cm-1": 107, "symmetry": "Eu (⊥ c)", "relative_intensity": 0, "raman_active": false, "kinetic_energy": "Br 90%", "motion": "bends SeBr₆ groups"}, {"frequency_cm-1": 108, "symmetry": "B1u", "relative_intensity": null, "raman_active": false, "kinetic_energy": "K 61%, Br 39%"}, {"frequency_cm-1": 111, "symmetry": "Eu (⊥ c)", "relative_intensity": 0, "raman_active": false, "kinetic_energy": "Br 82%", "motion": "bends SeBr₆ groups"}, {"frequency_cm-1": 111, "symmetry": "B1g", "relative_intensity": null, "raman_active": true, "kinetic_energy": "Br 68%, K 32%", "motion": "bends SeBr₆ groups"}, {"frequency_cm-1": 111, "symmetry": "Eg", "relative_intensity": null, "raman_active": true, "kinetic_energy": "Br 67%, K 33%", "motion": "bends SeBr₆ groups"}, {"frequency_cm-1": 115, "symmetry": "A2u (∥ c)", "relative_intensity": 1, "raman_active": false, "kinetic_energy": "Br 77%, K 19%", "motion": "bends SeBr₆ groups"}, {"frequency_cm-1": 120, "symmetry": "A2g", "relative_intensity": null, "raman_active": false, "kinetic_energy": "K 90%"}, {"frequency_cm-1": 151, "symmetry": "A1g", "relative_intensity": null, "raman_active": true, "kinetic_energy": "Br 100%", "motion": "stretches Se–Br antisymmetrically"}, {"frequency_cm-1": 152, "symmetry": "B2g", "relative_intensity": null, "raman_active": true, "kinetic_energy": "Br 100%", "motion": "stretches Se–Br antisymmetrically"}, {"frequency_cm-1": 152, "symmetry": "B1g", "relative_intensity": null, "raman_active": true, "kinetic_energy": "Br 100%", "motion": "stretches Se–Br antisymmetrically"}, {"frequency_cm-1": 161, "symmetry": "A2g", "relative_intensity": null, "raman_active": false, "kinetic_energy": "Br 99%", "motion": "stretches Se–Br antisymmetrically"}, {"frequency_cm-1": 170, "symmetry": "A2g", "relative_intensity": null, "raman_active": false, "kinetic_energy": "Br 100%", "motion": "stretches Se–Br symmetrically"}, {"frequency_cm-1": 176, "symmetry": "A1g", "relative_intensity": null, "raman_active": true, "kinetic_energy": "Br 100%", "motion": "stretches Se–Br symmetrically"}, {"frequency_cm-1": 210, "symmetry": "Eu (⊥ c)", "relative_intensity": 1, "raman_active": false, "kinetic_energy": "Se 74%, Br 23%", "motion": "stretches Se–Br antisymmetrically"}, {"frequency_cm-1": 215, "symmetry": "A1u", "relative_intensity": null, "raman_active": false, "kinetic_energy": "Se 74%, Br 26%", "motion": "stretches Se–Br antisymmetrically"}, {"frequency_cm-1": 216, "symmetry": "Eu (⊥ c)", "relative_intensity": 100, "raman_active": false, "kinetic_energy": "Se 77%, Br 23%", "motion": "stretches Se–Br antisymmetrically"}, {"frequency_cm-1": 219, "symmetry": "A2u (∥ c)", "relative_intensity": 45, "raman_active": false, "kinetic_energy": "Se 77%, Br 23%", "motion": "stretches Se–Br antisymmetrically"}]}, "structure": {"cell": {"a": 7.163, "c": 10.763}, "sites": [["K", "4d", 0, 0.5, 0.25], ["Se", "2a", 0, 0, 0], ["Br", "4e", 0, 0, 0.2403], ["Br", "8h", 0.2053, 0.2957, 0]], "relaxed_in": "r²SCAN+rVV10", "starting_structure": "a calculated one from the Materials Cloud three-dimensional crystals database, as copied in the data set Massive Atomic Diversity"}, "ground_state": {"method": "r²SCAN+rVV10", "program": "dft", "energy_above_hull_meV_per_atom": 0, "magnetic_order": "none"}, "notes_on_the_results": {"notes": ["The Born charges, as means over directions and each element's atoms, are 1.25 for K, 4.31 for Se and −1.14 for Br. A line's dipole needn't follow from the mean Born charges, since their principal values run from −2.47 to −0.42 for Br.", "The lowest vibration at Γ, at 15i cm⁻¹, is too near zero to tell whether the crystal would distort."]}, "run_times": {"this_property": ["r²SCAN+rVV10 finite-difference Γ-point phonons with their ground state (18 atoms, 36 k-points): 71 s on 16 vCPUs (AMD EPYC).", "r²SCAN DFPT permittivity and Born charges with their ground state (18 atoms, 36 k-points, further k-points of its own for the field's response): 22 s on 16 vCPUs (AMD EPYC).", "Together these used 25 vCPU-minutes."]}}